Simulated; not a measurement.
{"formula": "GdNbO4", "space_group": "I4_1/a", "property": "thermal expansion", "method": {"name": "harmonic phonons by finite displacements in r²SCAN", "program": "Our DFT code for the forces and phonopy 4.13 for the interpolation, with our own scripts for the force constants and sums", "known_error": "In our tests of r²SCAN, 11 of 136 crystals with a measured structure had an imaginary mode, and in 7 crystals whose lowest mode was at 20i to 73i cm⁻¹, VASP's lay within 9 cm⁻¹ of it."}, "notes": ["Wavevectors q are in the reciprocal axes of the conventional cell.", "The remaining notes are on the crystal's structure and ground state.", "In a wide-gap oxide of Ti, V, Nb, Ta, Mo or W, the gap in r²SCAN is typically 0 to 15% below the measured edge of absorption, by our tests.", "r²SCAN can choose the wrong magnetic order, or give one to a crystal that really has none."], "structure": {"origin_choice": 2, "cell": {"a": 5.25, "c": 11.139}, "sites": [["Gd", "4a", 0, 0.25, 0.125], ["Nb", "4b", 0, 0.25, 0.625], ["O", "16f", 0.1732, -0.0018, 0.2863]], "relaxed_in": "r²SCAN", "starting_structure": "a calculated one from the Open Quantum Materials Database"}, "values": {"mean_linear_expansion_at_300_K_1e-6_per_K": null}, "ground_state": {"method": "r²SCAN", "program": "our DFT code", "energy_above_hull_meV_per_atom": 0, "magnetic_order": "antiferromagnetic"}, "notes_on_the_results": {"notes": ["No expansion was calculated, since the quasi-harmonic approximation needs every phonon to be real.", "There are imaginary modes at 1 of the 5 wavevectors that were calculated. The lowest calculated mode is 13i cm⁻¹ at q = (3/8, 1/8, 0). It has 36% of its kinetic energy on Gd, 35% on Nb and 29% on O. O moves furthest. So the crystal would probably distort at 0 K, unless zero-point motion prevents it. Heat can make such a structure stable, which harmonic phonons can't show. The interpolation between the waves goes down to 28i cm⁻¹, which may be its own error."]}, "run_times": {"this_property": ["Our DFT code, r²SCAN single point, 12 runs (12 atoms, spin-polarised): from 23 s (72 k-points) to 46 s (96 k-points) on 4 vCPUs (AMD EPYC), summing to 6.5 min.", "Our DFT code, r²SCAN single point, 41 runs (spin-polarised): from 20 s (24 atoms, 36 k-points) to 3.5 min (96 atoms, 12 k-points) on 16 vCPUs (AMD EPYC), summing to 37 min.", "Our DFT code, PBEsol single point, 2 runs (12 atoms, spin-polarised): 10 s (75 k-points) and 18 s (245 k-points) on 4 vCPUs (AMD EPYC).", "Our DFT code, PBEsol relaxation (12 atoms, 75 k-points, spin-polarised, 6 steps): 16 s on 4 vCPUs (AMD EPYC).", "Our DFT code, PBEsol single point with band energies (12 atoms, 245 k-points, bands at 82 k-points, spin-polarised): 14 s on 16 vCPUs (AMD EPYC).", "Our DFT code, PBEsol single point with band energies (12 atoms, 245 k-points, bands at 19 k-points, spin-polarised): 26 s on 4 vCPUs (AMD EPYC).", "Our DFT code, PBEsol DFPT permittivity and Born charges with their ground state (12 atoms, 75 k-points, spin-polarised): 55 s on 16 vCPUs (AMD EPYC).", "phonopy, phonon spectrum and thermal properties from given force constants (12 atoms): 6 s on 4 vCPUs (AMD EPYC).", "phonopy, phonon density of states from given force constants (12 atoms): 4 s on 4 vCPUs (AMD EPYC).", "Together these used 11 vCPU-hours."]}}